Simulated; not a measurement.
{"title": "HCl splitting its H–Cl bond, from starts over ZrF₄ and O, on fluorinated monoclinic ZrO₂(-111), with 18.0 F per nm², at site 2", "sort": "a cation's further halogenation", "process": "chemical etching, by neutral molecules or atoms in a vacuum, with no ions, light or solvent", "equation": "*ZrF₄ + HCl(g) → *ZrF₄–Cl + H (on 1 O), where Cl133 is shared with Zr97", "notation": "A star marks an atom that is bound to the rest of the solid, a dot a dangling bond, and (g) one molecule or atom in the gas. A cation is written with every halogen that touches it, shared ones included, and without its other anions, so that isn't its valence.", "surface": "fluorinated monoclinic ZrO₂(-111), with 18.0 F per nm².", "molecules": ["HCl, hydrogen chloride"], "series": [{"series": "A molecule parts over two of the surface's atoms (the proton's relay: none; the surface: fluorinated monoclinic ZrO₂(-111), with 18.0 F per nm²; the site: 2; the cation's halogens: F₄; the atoms to which its halves are drawn: Zr and O)", "what_changes": "the etchant", "here": "HCl"}, {"series": "A molecule parts over two of the surface's atoms (the etchant: HCl; the proton's relay: none; the cation's halogens: F₄; the atoms to which its halves are drawn: a cation and O)", "what_changes": "the surface and its site", "here": "fluorinated monoclinic ZrO₂(-111), with 18.0 F per nm²; site 2, Zr and O"}], "method": {"slab": "The slab was cut from the bulk crystal, with 3 trilayers, of which the lowest is held. Some of the top layer's O were each exchanged for two F, at places that were sought with the learned potential PET-MAD and ranked in r²SCAN+rVV10. That layer is an oxyfluoride, with about a quarter of the F below the surface. Its back has the same ending, which is held too. For this record DFT relaxed all but the 48 held atoms of the slab's 132 (Zr₃₆O₄₈F₄₈), in a periodic cell of 11.97 by 12.18 Å at 114° (1.33 nm²) that is 27.5 Å high. The cell's sides and the held atoms' places were set beforehand, with our DFT code, another plane-wave PAW code.", "dft": "Plane-wave PAW DFT in VASP 6.6.1, with a cutoff of 500 eV, the Γ point alone, Gaussian smearing of 0.01 eV and a dipole correction. Each gas is one molecule in a box, at the same cutoff. The PAW datasets are VASP's Cl_h, F_GW_new, H_GW, O_GW_new and Zr_sv_GW, whose projectors are applied in real space on slabs. Structures were converged on r²SCAN+rVV10's own forces, to 0.03 eV/Å unless a doubt says otherwise, by our optimiser, in which a learned potential only chooses the next point. A few later relaxations took BFGS steps instead. Each energy is then a single point from a fresh start, with its total moment held at a whole number. Where a closed shell on a slab had orbitals that polarise easily, or a narrow gap, a start with opposed moments was tried too, and a triplet if that won, if the gap was narrow or, in r²SCAN+rVV10, if one atom had filled and empty levels close together. A molecule with a small gap was tried at other total moments. Other methods began from r²SCAN+rVV10's moments, and on a slab kept an open shell's total. The lowest state is given, and that search can miss a lower one. The values in HSE06-D3(BJ), rev-vdW-DF2 and RPBE are such single points on r²SCAN+rVV10's structures, and not those methods' own minima or saddles. RPBE has no dispersion term, so can put a state that dispersion binds, as it does a large adsorbed molecule, far too high. Short launches in RPBE start each run, seed its spins, and print the charges of r²SCAN+rVV10's orbitals, which they then hold still. Their energies and forces, of which VASP can warn, aren't used. HSE06's exact exchange is on VASP's coarser grid (PRECFOCK = Fast), which by an estimate puts about 1% of such cases off by 0.02 to 0.05 eV, or over 10% of a small value.", "search": "Paths were searched with the potential PET-MAD (PET-MAD-S 1.6, learned from r²SCAN without spin), with D3(BJ) added. From 3 choices of reacting atoms it relaxed 102 poses with the bonds half made, tried to climb from 10 of them to saddles, and drove the bonds from 10 other starts, and found 12 paths, repeats included. 4 of the lowest paths were then tried in DFT. The record gives one that runs downhill from the gas if there is one, and otherwise the lowest, preferring those without side reactions. Each saddle has a negative curvature in DFT, and was followed down on both sides. A lower path, or another reaction altogether, may exist. Any barrier between the gas and the path's start wasn't searched for in DFT. Beside those counts, a second search from 25 new starts, with another learned potential, offered DFT two further paths.", "zero_point_terms": "They are harmonic, from the vibrations of 6 atoms at and around the reacting bonds, with all the others held. DFT's are from central differences of 0.03 Å, which soften the turning of an X–H, so that a free H₂'s or HF's reads up to about 200i cm⁻¹. "}, "known_errors": ["This sort of step hasn't been checked against measurements. Where 17 saddles from the same search were set against experiments, mostly for small molecules on silicon and metals, r²SCAN+rVV10's energy from the gas was off by 0.38 eV on average (70% of their mean size), and too low in 16. These checks, and any counts of repeated searches, are from calculations in our DFT code, another code. The quickest 26 of 28 steps that were searched afresh in both codes had the same sort of outcome, though in one a search found only a part of the path. Their r²SCAN+rVV10 barriers and other energies differed by a mean 0.018 eV (under 2%), and by at most 0.05 eV but for two reaction energies (0.13 and 0.28 eV), whose searches probably found different products. The other 2 weren't compared.", "In a random 44 steps with a whole barrier, a harder search from another seed moved that by a mean 0.04 eV (3%), and lowered no highest saddle by over 0.05 eV, but in two it found only a barrier 0.3 or 0.5 eV (5 or 48%) higher. Of eight with a partial or stray path, it lowered one by 1.05 eV (75% of those barriers' mean). Of 11 with no barrier, it gave a saddle in one. ", "Energies are electronic ones, extrapolated to no smearing, with no zero-point, thermal or entropy terms and no spin–orbit coupling. They hold for this slab and coverage, and the slab's size wasn't varied for this case."], "doubts": ["Some of these results are doubtful; see the notes after them."], "reacting_bonds": {"mechanism_searched": "The molecule's Cl goes to Zr. Its H is drawn towards O, but may end elsewhere.", "site_and_mechanism": "over two bonded atoms", "bonds_to_form": ["Zr103–Cl133"], "bonds_to_break": ["Cl133–H134"], "pairs_that_the_search_drew_together": ["O109–H134"], "bonds_free_to_break_or_stay": ["Zr103–O109"]}, "outcome": "One saddle was found on the path. The path's end is barely a minimum, and would hardly last.", "values": [{"quantity": "barrier", "definition": "The energy of the saddle less that of the path's start.", "eV": {"r²SCAN+rVV10": 1.43, "HSE06-D3(BJ)": 1.49, "rev-vdW-DF2": 1.55, "RPBE": 2.03}}, {"quantity": "saddle's energy from the gas", "definition": "The energy of the saddle less that of the reactants apart. It's negative where the saddle lies below the gas's level.", "eV": {"r²SCAN+rVV10": 1.03, "HSE06-D3(BJ)": 1.04, "rev-vdW-DF2": 1.22, "RPBE": 2.25}}, {"quantity": "reverse barrier", "definition": "The energy of the saddle less that of the path's end.", "eV": {"r²SCAN+rVV10": 0.01, "HSE06-D3(BJ)": 0.0, "rev-vdW-DF2": 0.01, "RPBE": -0.01}}, {"quantity": "largest rise", "definition": "Each method's own largest rise from one state to a later one, between the reactants and the products, among the states that it calculated. In r²SCAN+rVV10 it's from the path's start to the saddle.", "eV": {"r²SCAN+rVV10": 1.43, "HSE06-D3(BJ)": 1.5, "rev-vdW-DF2": 1.55, "RPBE": 2.26}}, {"quantity": "adsorption energy", "definition": "The energy of the path's start less that of the reactants apart. It's negative where the gas binds, before it reacts. Only places near the reacting sites were searched.", "eV": {"r²SCAN+rVV10": -0.39, "HSE06-D3(BJ)": -0.45, "rev-vdW-DF2": -0.33, "RPBE": 0.22}}, {"quantity": "reaction energy", "definition": "The energy of the path's end less that of the reactants apart. It's negative where the step releases energy. The product is the minimum in which this path ends, and may not be the lowest.", "eV": {"r²SCAN+rVV10": 1.02, "HSE06-D3(BJ)": 1.05, "rev-vdW-DF2": 1.21, "RPBE": 2.26}}, {"quantity": "reaction energy to the lowest product found", "definition": "The energy of the same bond's splitting, to the lowest product found, which was built from another halogen's product of this step, and relaxed by DFT. No path to that product was calculated. This case's series take this value. Its route or site: over two bonded atoms. In it O82 is bonded to H134, Zr59, Zr103 and Zr73; Zr103 is bonded to O109, F115, F124, F94, F100, O82, Cl133 and O91; Cl133 is bonded to Zr103; H134 is bonded to O82. The lowest product also has Zr66–F94 and Zr99–F124 formed, and F94–Zr106 and Zr107–F125 parted, which its energy includes. In the lowest product H134 lies 2.0 Å under Zr103, where it may not get directly from the gas.", "eV": {"r²SCAN+rVV10": 0.4, "HSE06-D3(BJ)": 0.44, "rev-vdW-DF2": 0.51, "RPBE": 1.3}, "agreement": "The slab's 3 methods with dispersion agree on the sign, and span 0.11 eV, or 27% of r²SCAN+rVV10's value. RPBE, without dispersion, has the same sign as r²SCAN+rVV10."}], "notes": ["No rate is given, since the barrier or the vibrations that were calculated don't support one."], "states": {"about": "All of these are r²SCAN+rVV10's, unless a key names another method. An atom's number is its place in the cell, and a bonded neighbour is any atom within about 1.3 times the sum of the covalent radii, which at a saddle can be a mere contact. Energies count from the surface before the step, with any arriving gas far away. An imaginary wavenumber is from DFT's curvature along a direction that the optimiser's model gave, so its size is roughly a lower limit. Stiff vibrations are the harmonic ones above 1300 cm⁻¹, of the atoms around the reacting bonds alone. A slab's gap and edges are those of the whole thin slab at its k-points, surface states and underside included, so they aren't the material's own. Where a molecule has no bound empty level, its LUMO is a state of its box. The dipole is the whole cell's, and is positive where its positive end is on top. Bader's charges are from VASP's smooth valence density, in basins that critic2 found, and in tests lay up to 0.23 e from those of our DFT code (about 6% of Si's, and 10% of H's). ", "in_order": [{"state": "the surface before the step", "is": "a minimum", "lengths_Å": {"Zr103–O109": 1.97}, "bonded_neighbours_Å": {"Zr103": "O109 1.97, O82 1.99, O91 2.24, F124 2.02, F115 2.07, F94 2.16, F100 2.36", "O109": "Zr103 1.97, Zr112 2.04, Zr107 2.16"}, "bader_charges_e": {"Zr103": 2.73, "O109": -1.27}, "gap_eV": {"r²SCAN+rVV10": 4.71, "HSE06-D3(BJ)": 5.85}, "band_edges_from_the_vacuum_eV": {"r²SCAN+rVV10": {"highest_filled": -9.62, "lowest_empty": -4.91}, "HSE06-D3(BJ)": {"highest_filled": -10.49, "lowest_empty": -4.64}}, "dipole_e_Å": 0.03}, {"state": "the arriving gas", "is": "a molecule of HCl", "lengths_Å": {"Cl133–H134": 1.28}, "stiff_vibrations_per_cm": [2979], "bonded_neighbours_Å": {"Cl133": "H134 1.28", "H134": "Cl133 1.28"}, "bader_charges_e": {"Cl133": -0.3, "H134": 0.3}, "homo_lumo_gap_eV": {"r²SCAN+rVV10": 7.79, "HSE06-D3(BJ)": 8.3}}, {"state": "the path's start", "is": "a minimum", "energy_eV": -0.39, "lengths_Å": {"Zr103–Cl133": 3.04, "Cl133–H134": 1.3, "O109–H134": 3.05, "Zr103–O109": 1.97}, "stiff_vibrations_per_cm": [2681], "bonded_neighbours_Å": {"Zr103": "O109 1.97, O82 2.02, O91 2.28, F124 2.05, F115 2.07, F94 2.14, F100 2.38, Cl133 3.04", "O109": "Zr103 1.97, Zr112 2.04, Zr107 2.12", "Cl133": "H134 1.30, Zr103 3.04", "H134": "Cl133 1.30"}, "bader_charges_e": {"Zr103": 2.73, "O109": -1.27, "Cl133": -0.36, "H134": 0.41, "sum over the atoms from the gas": 0.05}, "gap_eV": {"r²SCAN+rVV10": 4.56, "HSE06-D3(BJ)": 5.58}, "dipole_e_Å": 0.03, "other_bonds_since_the_reactants": "Zr107–F125 parted"}, {"state": "the saddle", "is": "a saddle", "energy_eV": 1.03, "lengths_Å": {"Zr103–Cl133": 2.46, "Cl133–H134": 2.45, "O109–H134": 0.98, "Zr103–O109": 2.17}, "angles_deg": {"H134–Cl133–Zr103": 63, "O109–Zr103–Cl133": 78}, "stiff_vibrations_per_cm": [3499], "bonded_neighbours_Å": {"Zr103": "F115 2.05, F124 2.05, F94 2.16, F100 2.40, O82 2.08, O109 2.17, O91 2.29, Cl133 2.46", "O109": "H134 0.98, Zr112 2.14, Zr103 2.17, Zr107 2.31", "Cl133": "Zr103 2.46", "H134": "O109 0.98"}, "bader_charges_e": {"Zr103": 2.71, "O109": -1.38, "Cl133": -0.58, "H134": 0.72, "sum over the atoms from the gas": 0.14}, "gap_eV": {"r²SCAN+rVV10": 3.61, "HSE06-D3(BJ)": 4.61}, "dipole_e_Å": -0.04, "other_bonds_since_the_reactants": "Zr97–F123 and Zr98–F121 formed, and Zr107–F125 parted"}, {"state": "the path's end", "is": "a minimum", "energy_eV": 1.02, "lengths_Å": {"Zr103–Cl133": 2.5, "Cl133–H134": 2.64, "O109–H134": 0.98, "Zr103–O109": 2.18}, "stiff_vibrations_per_cm": [3571], "bonded_neighbours_Å": {"Zr103": "F124 2.04, F115 2.06, F94 2.16, F100 2.39, O82 2.05, O109 2.18, O91 2.26, Cl133 2.50", "O109": "H134 0.98, Zr112 2.15, Zr103 2.18, Zr107 2.33", "Cl133": "Zr103 2.50, Zr97 2.88", "H134": "O109 0.98"}, "bader_charges_e": {"Zr103": 2.71, "O109": -1.37, "Cl133": -0.58, "H134": 0.71, "sum over the atoms from the gas": 0.13}, "gap_eV": {"r²SCAN+rVV10": 3.72, "HSE06-D3(BJ)": 4.77}, "dipole_e_Å": 0.03, "other_bonds_since_the_reactants": "Zr97–F123, Zr97–Cl133 and Zr98–F121 formed, and Zr107–F125 parted"}]}, "structures": {"about": "Positions in Å of the reacting groups and the atoms that hold them, with the vacuum along +z. The minima and saddles are r²SCAN+rVV10's. The slab is periodic in its plane, so two bonded atoms may be printed a cell apart.", "the path's start": "O82 5.14 10.33 12.73; O91 3.08 11.09 13.95; F94 7.16 11.23 13.95; Zr97 2.18 9.21 14.16; F100 6.26 8.64 14.35; Zr103 5.21 10.75 14.70; Zr107 2.71 13.10 14.63; O109 4.76 12.66 14.90; Zr112 5.58 14.52 15.12; F115 4.01 9.21 15.37; F124 6.71 10.26 16.02; Cl133 4.60 11.12 17.65; H134 3.43 11.65 17.46", "the saddle": "O82 5.25 10.47 12.72; O91 3.16 11.21 14.00; F94 7.23 11.25 14.08; Zr97 2.16 9.25 14.30; F100 6.46 8.69 14.39; Zr103 5.26 10.73 14.79; Zr107 2.63 13.19 14.64; O109 4.75 12.74 15.43; Zr112 5.69 14.62 15.05; F115 4.24 8.99 14.44; F124 6.76 10.31 16.13; Cl133 3.92 10.29 16.80; H134 4.57 12.62 16.39", "the path's end": "O82 5.27 10.51 12.70; O91 3.17 11.23 13.97; F94 7.24 11.23 14.11; Zr97 2.16 9.28 14.36; F100 6.45 8.69 14.38; Zr103 5.23 10.71 14.74; Zr107 2.63 13.20 14.64; O109 4.76 12.71 15.44; Zr112 5.69 14.61 15.05; F115 4.24 8.96 14.28; F124 6.65 10.31 16.15; Cl133 3.69 10.16 16.63; H134 4.58 12.64 16.40"}, "notes_on_the_results": {"doubts": ["At the saddle none of the step's own bonds is clearly forming or breaking: each is either well beyond a bond's length or little changed by the unstable mode, in which Cl133 moves most. So it's either a very loose saddle or that of another motion on the way, such as a group's turning. Values that rest on it are this path's, and a better path may lie lower.", "DFT also followed a path whose top lies 1.03 eV lower. It was passed over for a side reaction or for its product, so there may be an easier way."]}, "run_times": ["search for the step's paths with the learned potential PET-MAD and D3(BJ) (134 atoms): 3,273 s on 16 vCPUs (Intel Xeon).", "starts for a second search with the learned potential PET-MAD and D3(BJ) (134 atoms): 430 s on 8 vCPUs (AMD EPYC).", "searches for saddles and their ends with a learned potential, and not DFT (134 atoms): 139 s on one shared H100.", "single points on a second search's paths with the learned potential PET-MAD and D3(BJ) (134 atoms): 316 s on 4 vCPUs (AMD EPYC).", "r²SCAN+rVV10 relaxation in VASP, with the learned potential PET-MAD choosing the steps, 4 runs (132 to 134 atoms): 742 to 1,645 s each on 32 vCPUs (AMD EPYC, Intel Xeon).", "r²SCAN+rVV10 single point in VASP, after a rough start in RPBE, 8 runs (132 to 134 atoms): 344 to 536 s each on 32 vCPUs (AMD EPYC, Intel Xeon).", "r²SCAN+rVV10 relaxation of a molecule in VASP, with the learned potential PET-MAD choosing the steps (2 atoms): 57 s on 8 vCPUs (AMD EPYC).", "r²SCAN+rVV10 single point of a molecule in VASP, after a rough start in RPBE (2 atoms): 91 s on 8 vCPUs (AMD EPYC).", "r²SCAN+rVV10 search for saddles and their ends in VASP, with the learned potential PET-MAD choosing the steps (134 atoms): 25,922 s on 32 vCPUs (AMD EPYC).", "search for the lowest product with the learned potential PET-MAD and D3(BJ) (134 atoms): 762 s on 16 vCPUs (AMD EPYC).", "r²SCAN+rVV10 relaxation in VASP, by BFGS steps (134 atoms): 3,084 s on 32 vCPUs (Intel Xeon).", "rev-vdW-DF2 single point in VASP, after a rough start in RPBE, 5 runs (132 to 134 atoms): 346 to 417 s each on 16 vCPUs (AMD EPYC, Intel Xeon).", "RPBE single point in VASP, after a rough start in RPBE, 5 runs (132 to 134 atoms): 257 to 381 s each on 16 vCPUs (AMD EPYC, Intel Xeon).", "HSE06-D3(BJ) single point in VASP, after a rough start in RPBE, 5 runs (132 to 134 atoms): 1,641 to 2,601 s each on 32 vCPUs (AMD EPYC, Intel Xeon).", "rev-vdW-DF2 single point of a molecule in VASP, after a rough start in RPBE (2 atoms): 48 s on 8 vCPUs (AMD EPYC).", "RPBE single point of a molecule in VASP, after a rough start in RPBE (2 atoms): 26 s on 8 vCPUs (AMD EPYC).", "HSE06-D3(BJ) single point of a molecule in VASP, after a rough start in RPBE (2 atoms): 37 s on 8 vCPUs (AMD EPYC).", "r²SCAN+rVV10 force constants by finite differences in VASP, 4 runs (132 to 134 atoms): 4,678 to 10,711 s each on 32 vCPUs (AMD EPYC, Intel Xeon).", "r²SCAN+rVV10 force constants by finite differences in VASP (2 atoms): 359 s on 8 vCPUs (AMD EPYC)."]}